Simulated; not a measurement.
{"formula": "Co3Ni13", "space_group": "Amm2", "property": "magnetocrystalline anisotropy and orbital moments", "method": {"name": "r²SCAN with spin–orbit coupling, in the projected form, by second variation, summed by tetrahedra, without the spins' canting", "program": "dft", "known_error": "On 20 ferromagnetic metals in our tests, given their measured structures and orders, it had the measured easy direction for 16 and the anisotropy constant within a factor of two for 10, but another order can reverse its sign. r²SCAN has no unique form for spins that can tilt. On 60 random magnets with small cells, in the DFT code but with smearing, older PAW data and coarser k-meshes, the spin–orbit part in its multicollinear form, which we trust less, differed from the projected form's by a median of 21%, and had the other sign for 6."}, "notes": ["The anisotropy field is 2K/M, the magnetic hardness is √(K/μ₀M²), and the bound on the energy product is for a coercivity as large as that field.", "The anisotropy is for 0 K, and includes the dipolar energy. We haven't tested the orbital moments against measurements.", "An element's sites are numbered as they come in the structure.", "The remaining notes are on the crystal's structure and ground state.", "r²SCAN puts the magnetic metals Cr, Fe and Co too low in energy beside many of their compounds, so one that has been made can seem unstable, most of all where that element is among its competing phases.", "r²SCAN can give a metal moments that are too large, or that the real one lacks, and can choose the wrong order."], "values": {"anisotropy_constant_MJ_per_m3": 0.7, "anisotropy_energy_meV_per_magnetic_atom": 0.046, "easy_axis": "b", "hard_axis": "a", "direction_is_clear_of_the_k_point_error": true, "anisotropy_field_T": 1.7, "magnetic_hardness_parameter": 0.9, "bound_on_the_energy_product_kJ_per_m3": 218, "spin_magnetisation_T": 1.05, "orbital_moments_μB": {"spins along b": {"Co1": 0.081, "Co2": 0.08, "Ni1": 0.048, "Ni2": 0.042, "Ni3": 0.051, "Ni4": 0.059, "Ni5": 0.048, "Ni6": 0.051, "Ni7": 0.053}, "spins along c": {"Co1": 0.079, "Co2": 0.083, "Ni1": 0.05, "Ni2": 0.055, "Ni3": 0.05, "Ni4": 0.054, "Ni5": 0.048, "Ni6": 0.049, "Ni7": 0.052}}}, "structure": {"cell": {"a": 4.92, "b": 8.053, "c": 8.525}, "sites": [["Co", "2a", 0, 0, 0], ["Co", "4c", 0.2481, 0, 0.2486], ["Ni", "2a", 0, 0, 0.4986], ["Ni", "2b", 0.5, 0, 0.0008], ["Ni", "2b", 0.5, 0, 0.4982], ["Ni", "4c", 0.2496, 0, 0.7499], ["Ni", "4d", 0, 0.2487, 0.3342], ["Ni", "4e", 0.5, 0.248, 0.333], ["Ni", "8f", 0.2507, 0.2484, 0.0835]], "relaxed_in": "r²SCAN", "starting_structure": "a calculated one from the Alexandria database"}, "ground_state": {"method": "r²SCAN", "program": "dft", "energy_above_hull_meV_per_atom": 38, "magnetic_order": "ferromagnetic"}, "notes_on_the_results": {"notes": ["Spin–orbit coupling is added to the collinear state by second variation. In r²SCAN the spin moments within atomic spheres are Co1 2.03, Co2 2.04, Ni1 0.81, Ni2 0.80, Ni3 0.79, Ni4 0.75, Ni5 0.81, Ni6 0.80, Ni7 0.80 μB. The magnetic atoms are taken to be those of Co1, Co2, Ni1, Ni2, Ni3, Ni4, Ni5, Ni6 and Ni7.", "The easiest direction is b. Spins along c cost 0.046 meV per magnetic atom more, and along a, the hardest, 0.058. The barrier between the first two is K = 0.70 MJ/m³, to within about 0.04 from the k-points and how they are summed.", "In meV per magnetic atom, the energy along c less that along b is made of +0.049 from spin–orbit coupling in second variation with smearing, −0.001 from removing the smearing and −0.001 from the dipolar fields between the atoms (without a sample's shape). Half the change in each element's spin–orbit energy is Co +0.009, Ni +0.041. That splits what two elements cause together equally between them, and would add up to the first part if second order were exact.", "Orbital moments are means over a site's atoms, projected on orthogonalised (Löwdin) atomic orbitals, in second variation, and positive where parallel to the atom's spin.", "The dipolar part is summed over the spin density of the run without spin–orbit coupling. It leaves out each atom's field on itself, taking an atom to be all the points that lie nearest to it.", "In its projected form, r²SCAN sees the spin density only along the direction that is being tested, so a tilt of the spins away from that direction has no exchange field. Symmetry lets the spins cant when they lie along some of these directions. The projected form leaves out the energy of that canting, which can exceed the whole anisotropy, and reverse its sign.", "The finest k-mesh has 6,750 points. The directions' energies are summed on it by tetrahedra, which have no smearing but converge more slowly with the k-mesh. The density, the spin and orbital moments and the elements' shares have a Gaussian smearing of 0.1 eV. The PAW data and the cutoff, of 561 eV, are the defaults of the DFT code."]}, "run_times": {"this_property": ["r²SCAN single point (16 atoms, 250 k-points, spin-polarised): 74 s on 8 vCPUs (Intel Xeon).", "NumPy and SciPy, dipolar sum over the spin density: 7 s on 8 vCPUs (Intel Xeon).", "r²SCAN single point with force-theorem magnetic anisotropy, continued from the converged state, 2 runs (16 atoms, 250 k-points, spin-polarised): 13 min (2,000-point k-mesh for the non-self-consistent bands) and 35 min (6,750-point k-mesh for the non-self-consistent bands) on 8 vCPUs (Intel Xeon).", "Together these used 6.6 vCPU-hours."]}}